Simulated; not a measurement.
{"formula": "AgZrCl5", "space_group": "C2/c", "property": "effective masses", "method": {"name": "r²SCAN+rVV10 without spin–orbit coupling or phonons, as the bare bands' conductivity masses, averaged over each edge's carriers at 300 K", "program": "The DFT code and BoltzTraP2 26.3.1", "known_error": "We have no test on bands as narrow as its holes', whose masses depend strongly on the functional, and whose real carriers often hop as small polarons, while in our tests the electrons' masses of 12 semiconductors were 8% off HSE06's."}, "notes": ["The layers lie in the bc plane.", "A carrier's mass is the harmonic mean over directions.", "The distance to the next band is the least at one k-point, among the states within 0.1 eV of the edge.", "Coordinates of k are in the reciprocal axes of the conventional cell.", "The remaining notes are on the crystal's structure and ground state.", "r²SCAN+rVV10 puts Cu's and Ag's filled d levels too high, so such a compound's gap is typically 1 to 2 eV too narrow, and can close."], "caution": "The crystal's structure or ground state is in some doubt; see the notes after the results.", "structure": {"cell": {"a": 11.835, "b": 6.612, "c": 9.808, "beta": 112.79}, "sites": [["Ag", "4e", 0, 0.4727, 0.25], ["Zr", "4a", 0, 0, 0], ["Cl", "4e", 0, 0.8711, 0.25], ["Cl", "8f", 0.1104, 0.3137, 0.495], ["Cl", "8f", 0.1915, 0.1659, 0.1324]], "relaxed_in": "r²SCAN+rVV10", "starting_structure": "a calculated one from the Alexandria database"}, "values": {"electron_mass_mₑ": 1.4, "electron_masses_by_direction_mₑ": {"along c": 0.86, "along b": 1.0, "normal to the bc plane": 20}, "electron_mass_within_layers_mₑ": 0.92, "electron_density_of_states_mass_mₑ": 2.7, "effective_density_of_conduction_states_at_300_K_per_cm3": 1.1e+20, "conduction_bottom_at": "zone-boundary point k = (0.5, 0.5, 0)", "distance_to_the_next_conduction_band_eV": 0.11, "hole_mass_mₑ": 7.1, "hole_masses_by_direction_mₑ": {"at 2° from the normal to the bc plane": 3.8, "along b": 10, "at 2° from c": 16}, "hole_mass_within_layers_mₑ": 13, "hole_density_of_states_mass_mₑ": 9.8, "effective_density_of_valence_states_at_300_K_per_cm3": 7.7e+20, "valence_top_at": "zone-boundary point k = (0.5, 0.5, −0.5)", "distance_to_the_next_valence_band_eV": 0.06}, "ground_state": {"method": "r²SCAN+rVV10", "program": "dft", "energy_above_hull_meV_per_atom": 72, "magnetic_order": "none"}, "notes_on_the_results": {"notes": ["The remaining notes are on the crystal's structure and ground state.", "The crystal's relaxation moved far from the starting structure."]}, "run_times": {"this_property": ["r²SCAN+rVV10 single point with band energies, 5 runs (14 atoms, 30 k-points): from 10 s (bands at 57 k-points) to 32 s (bands at 320 k-points) on 16 vCPUs (Intel Xeon), summing to 1.8 min.", "BoltzTraP2, band interpolation and Boltzmann transport (14 atoms, 8 bands, 574 irreducible k-points): 7 s on 4 vCPUs (AMD EPYC).", "Together these used 29 vCPU-minutes."]}}